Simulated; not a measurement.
{"material": "amorphous C₇₈Si₁₂N₁₀ at 2.851 g/cm³", "family": "covalent amorphous films", "design": {"base": "C", "second": "Si", "second_percent": 12, "third": "N", "third_percent": 10, "fourth": null, "fourth_percent": 0, "packing": 88}, "nominal_atomic_percent": {"C": 78.0, "N": 10.0, "Si": 12.0}, "method": "One cell of this glass, which learned potentials quenched from the melt and DFT then relaxed. One cell's values scatter about the glass's. Springs hindered gas molecules from forming while it was hot, and where there is Si they also hinder any O from bonding to C or H. The density is an input. So fast a quench leaves far more dangling bonds than a real film has, and the composition may really crystallise or unmix. VASP then calculated the cells in r²SCAN+rVV10 at one k-point, without spin. A learned potential proposes how the ions follow a strain or a field, and directions in which it slides are pinned. That can leave one cell's modulus a fifth too high. The moduli are Voigt's averages, an upper bound. Neighbours are counted within 0.4 Å of the sum of their covalent radii but not across four-membered rings, and their means are over the atoms other than hydrogen. The mean bond length averages each kind of bond's median, and leaves out bonds to hydrogen. The formation energy is from the elements' crystals and molecules, with no correction. The electrons' responses are plain r²SCAN's. The spectrum is of independent electrons on a finer mesh, with the empty bands raised by HSE06's shift. The index is at 633 nm, from ε∞ in a finite field, with that spectrum's dispersion.", "check_against_measurements": {"summary": "Against measurements on deposited films, at their measured densities, this method's mean error, and its root-mean-square error in a change, were: Young's modulus 15% high and 31% (9 cases, and 4 with no value); index 31% high and 76% (10 cases, and 7 with no value); dielectric constant κ 4% low and 23% (13 cases, and 1 with no value). Over amorphous materials of all sorts, they were 1% high and 2% for 50 bond lengths, and 1% high and 13% for 53 coordination numbers. The index did no better than predicting no change. No formation energy or thermal conductivity was compared.", "properties": {"Young's modulus": {"bar": "missed, with an error in a change of 31%, against a bar of 22% and 143% for predicting no change", "least_change_taken_as_resolved": "37%"}, "dielectric constant κ": {"bar": "missed, with an error in a change of 23%, against a bar of 15% and 40% for predicting no change", "least_change_taken_as_resolved": "27%"}, "mean bond length": {"bar": "missed, with an error in a change of 2.7% among films, against a bar of 2% and 22% for predicting no change", "least_change_taken_as_resolved": "4%"}, "mean coordination number": {"bar": "missed, with an error in a change of 13% (15% among films), against a bar of 10% and 69% for predicting no change", "least_change_taken_as_resolved": "17%"}}, "failed": {"refractive index": "an error in a change of 76%, against a bar of 3.5% and 18% for predicting no change"}}, "caution": "Some of these results are doubtful; see the notes after them.", "atoms_in_the_cell": {"C": 78, "N": 10, "Si": 12}, "density_g_per_cm3": 2.851, "youngs_modulus_gpa": 386.261, "mean_coordination": 3.36, "mean_bond_length_angstrom": 1.56, "formation_energy_ev_per_atom": 0.349, "pressure_gpa": 7.852, "bulk_modulus_gpa": 256.695, "shear_modulus_gpa": 154.602, "failures": [], "structure_from_the_learned_potential": {"cubic_cell_side_angstrom": 9.373, "positions_angstrom": {"C": [[2.398, 4.859, 1.021], [5.076, 6.731, 7.812], [6.397, 4.11, 5.503], [0.869, 8.511, 8.307], [8.249, 7.465, 5.646], [8.748, 5.867, 2.228], [5.408, 2.337, 4.147], [3.222, 1.2, 3.134], [1.367, 4.5, 5.681], [0.299, 7.301, 6.117], [3.945, 7.083, 6.855], [7.45, 2.187, 2.778], [2.871, 0.137, 8.961], [4.452, 2.362, 5.244], [8.589, 3.833, 4.424], [7.669, 4.315, 7.957], [5.189, 7.083, 0.791], [6.46, 3.645, 7.85], [7.97, 8.769, 4.865], [5.773, 3.216, 8.935], [3.071, 5.93, 3.9], [5.504, 7.684, 8.973], [5.905, 3.322, 6.637], [1.713, 6.235, 1.497], [3.071, 0.327, 1.993], [6.249, 3.552, 0.862], [3.3, 2.996, 5.173], [2.268, 3.344, 5.898], [5.047, 3.857, 1.791], [7.599, 4.947, 2.288], [4.395, 1.915, 3.106], [4.531, 5.858, 0.579], [4.706, 2.332, 8.856], [4.9, 2.413, 6.574], [3.127, 5.975, 6.717], [3.875, 4.938, 1.563], [6.189, 5.595, 5.6], [6.794, 6.051, 4.382], [0.89, 6.697, 3.875], [7.541, 3.621, 3.344], [9.333, 5.365, 9.3], [2.161, 7.659, 1.102], [1.58, 3.908, 1.895], [0.569, 4.156, 4.341], [1.785, 5.904, 3.07], [7.23, 7.41, 6.739], [6.414, 2.097, 1.619], [6.275, 6.44, 6.784], [1.418, 2.925, 9.2], [1.277, 4.468, 3.113], [4.233, 1.853, 0.672], [7.978, 6.631, 4.486], [1.072, 2.819, 1.181], [7.314, 4.489, 0.943], [6.423, 5.704, 2.977], [1.201, 6.754, 5.176], [4.896, 2.322, 1.862], [0.894, 5.005, 8.29], [3.197, 0.757, 7.571], [3.994, 5.152, 3.108], [8.054, 4.789, 9.202], [0.271, 5.924, 1.163], [8.505, 4.364, 6.836], [3.41, 0.768, 0.718], [2.008, 8.433, 9.247], [5.353, 4.613, 3.118], [6.732, 1.479, 4.04], [2.297, 5.786, 5.476], [4.252, 1.834, 7.654], [6.093, 3.704, 4.057], [0.656, 7.781, 7.275], [2.74, 8.352, 2.159], [3.284, 5.098, 7.945], [8.917, 6.779, 3.359], [2.183, 4.506, 8.864], [0.49, 4.673, 6.964], [7.911, 3.978, 5.631], [4.397, 5.623, 8.592]], "N": [[0.459, 0.398, 2.958], [0.778, 1.186, 5.535], [8.509, 0.912, 0.511], [5.153, 8.147, 3.632], [0.907, 2.131, 8.217], [6.138, 8.919, 8.876], [2.791, 8.788, 4.944], [5.463, 9.316, 6.084], [7.992, 0.856, 7.189], [7.238, 8.579, 2.042]], "Si": [[1.75, 0.625, 4.186], [8.579, 8.605, 3.143], [5.994, 7.403, 2.344], [9.186, 1.644, 1.91], [9.219, 0.763, 8.396], [3.484, 7.773, 3.748], [3.807, 8.827, 6.321], [8.395, 1.06, 5.498], [6.922, 0.402, 0.843], [6.714, 9.074, 7.257], [6.198, 9.158, 4.544], [1.792, 1.841, 6.774]]}}, "structure_relaxed_by_dft": {"cubic_cell_side_angstrom": 9.373, "positions_angstrom": {"C": [[2.404, 4.85, 1.032], [5.07, 6.748, 7.834], [6.398, 4.09, 5.506], [0.884, 8.539, 8.299], [8.237, 7.423, 5.664], [8.734, 5.882, 2.23], [5.414, 2.309, 4.149], [3.219, 1.199, 3.125], [1.375, 4.534, 5.687], [0.291, 7.348, 6.107], [3.961, 7.084, 6.835], [7.462, 2.184, 2.757], [2.874, 0.101, 8.96], [4.421, 2.4, 5.23], [8.582, 3.833, 4.427], [7.674, 4.313, 7.96], [5.178, 7.108, 0.801], [6.454, 3.631, 7.845], [7.968, 8.75, 4.884], [5.752, 3.227, 8.93], [3.07, 5.937, 3.955], [5.472, 7.709, 8.981], [5.882, 3.329, 6.639], [1.727, 6.215, 1.53], [3.113, 0.296, 1.992], [6.212, 3.579, 0.865], [3.31, 3.125, 5.0], [2.275, 3.355, 5.815], [5.036, 3.84, 1.797], [7.572, 4.966, 2.29], [4.419, 1.871, 3.099], [4.515, 5.87, 0.615], [4.665, 2.353, 8.843], [4.843, 2.463, 6.569], [3.128, 5.973, 6.729], [3.864, 4.903, 1.581], [6.151, 5.593, 5.606], [6.787, 6.05, 4.387], [0.886, 6.702, 3.874], [7.546, 3.617, 3.352], [9.336, 5.347, 9.319], [2.19, 7.624, 1.116], [1.591, 3.895, 1.91], [0.575, 4.165, 4.355], [1.805, 5.898, 3.096], [7.235, 7.394, 6.763], [6.443, 2.093, 1.601], [6.254, 6.453, 6.793], [1.443, 2.959, 9.188], [1.316, 4.449, 3.149], [4.239, 1.83, 0.659], [7.985, 6.585, 4.498], [1.095, 2.812, 1.183], [7.28, 4.517, 0.944], [6.383, 5.695, 2.985], [1.22, 6.841, 5.165], [4.92, 2.281, 1.848], [0.894, 5.03, 8.297], [3.17, 0.756, 7.567], [3.936, 5.029, 3.177], [8.043, 4.797, 9.211], [0.274, 5.914, 1.19], [8.505, 4.382, 6.841], [3.442, 0.721, 0.711], [1.991, 8.398, 9.267], [5.342, 4.572, 3.125], [6.761, 1.459, 4.033], [2.291, 5.811, 5.479], [4.203, 1.86, 7.646], [6.103, 3.675, 4.059], [0.634, 7.791, 7.279], [2.784, 8.321, 2.164], [3.28, 5.091, 7.943], [8.911, 6.784, 3.365], [2.169, 4.496, 8.875], [0.491, 4.712, 6.966], [7.907, 3.94, 5.644], [4.373, 5.647, 8.618]], "N": [[0.479, 0.382, 2.951], [0.752, 1.173, 5.513], [8.563, 0.888, 0.487], [5.161, 8.14, 3.642], [0.932, 2.195, 8.197], [6.159, 8.927, 8.874], [2.806, 8.818, 4.947], [5.474, 9.333, 6.093], [7.989, 0.895, 7.193], [7.258, 8.566, 2.02]], "Si": [[1.756, 0.628, 4.188], [8.574, 8.602, 3.151], [5.996, 7.418, 2.346], [9.216, 1.62, 1.896], [9.261, 0.788, 8.353], [3.496, 7.761, 3.777], [3.82, 8.837, 6.322], [8.358, 1.074, 5.485], [6.962, 0.398, 0.82], [6.734, 9.086, 7.259], [6.203, 9.152, 4.542], [1.792, 1.861, 6.726]]}}, "notes_on_the_results": {"known_limit": "A later test found that the cells of amorphous C₇₈Si₁₂N₁₀ at 2.851 g/cm³ (a packing of 88) have partly unmixed. On average, C is 95% of the atoms in a cell's richer half and 59% in the other, where a random mix would give about 85% and 71%. The means over the cells may therefore depend on their size, and needn't be a uniform film's. "}, "run_times": ["melt and quenches on learned NEPs in LAMMPS, and an anneal on PET-MAD-S 1.6, 6 runs (100 atoms): 4,697 to 6,124 s each on 4 vCPUs (AMD EPYC, Intel Xeon).", "r²SCAN+rVV10 relaxation in VASP, 6 runs (100 atoms): 259 to 1,352 s each on 16 vCPUs (AMD EPYC, Intel Xeon).", "r²SCAN response to a field in VASP, with no result, 2 runs: 35 to 40 s each on 16 vCPUs (AMD EPYC, Intel Xeon).", "r²SCAN+rVV10 elastic constants in VASP, 5 runs (100 atoms): 455 to 876 s each on 16 vCPUs (AMD EPYC, Intel Xeon).", "HSE06 levels in VASP, 4 runs (100 atoms): 43 to 57 s each on 16 vCPUs (AMD EPYC, Intel Xeon).", "r²SCAN optical spectrum in VASP, 4 runs (100 atoms): 197 to 419 s each on 16 vCPUs (AMD EPYC).", "r²SCAN response to a field in VASP, 2 runs (100 atoms): 794 to 2,235 s each on 16 vCPUs (AMD EPYC).", "r²SCAN+rVV10 force constants in VASP (100 atoms): 532 s on 16 vCPUs (AMD EPYC).", "r²SCAN+rVV10 force constants in VASP, with no result: 384 s on 16 vCPUs (AMD EPYC).", "r²SCAN+rVV10 elastic constants in VASP, with no result: 361 s on 16 vCPUs (AMD EPYC)."]}